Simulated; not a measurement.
{"formula": "FeRhIrGa", "space_group": "F-43m", "property": "optical response and colour of a metal", "method": {"name": "r²SCAN", "program": "dft", "known_error": "In our tests on 21 metals, its reflectance near 633 nm missed the measured one by 4 percentage points in the median, but by 19 to 28 in copper, TiN and AuAl₂, and in an earlier test by 38 in VN."}, "notes": ["The spectrum is that of independent particles, without local fields or spin–orbit coupling. The free electrons' damping isn't calculated, but taken as 0.1 eV. The transitions between bands are smeared by 0.1 eV, and their lifetimes, which would smooth peaks and dips, are left out.", "A reflectance is a flat surface's at normal incidence, and the colour is that of its mirror reflection in daylight. They and ε are means over polarisations. The film is free-standing and has that mean ε, and the sunlight is AM1.5G. The sphere is far smaller than the wavelength, and a value for a range is a mean over photon energy.", "These are the figures of the magnetic order that is given, and can change much with that order. The plasma energy and colour can be far off if the moments are false.", "The lowest plasmon is taken as the first energy at which ε₁ rises through zero with an ε₂ under 2, or under 5 if that zero is sharp. The strongest peak of energy loss can lie far higher. Over 8 eV ε₁ often grazes zero, so the plasmon can be many eV wide, and another zero could have counted. Its energy hasn't been tested against measurement.", "The remaining notes are on the crystal's structure and ground state.", "r²SCAN puts the magnetic metals Cr, Fe and Co too low in energy beside many of their compounds, so one that has been made can seem unstable, most of all where that element is among its competing phases.", "r²SCAN can give a metal moments that are too large, or that the real one lacks, and can choose the wrong order."], "values": {"unscreened_plasma_energy_of_free_electrons_eV": 4.58, "lowest_plasmon_eV": 20.07, "interband_onset_eV": null, "reflectance_percent": {"450 nm": 58, "550 nm": 57, "633 nm": 53, "650 nm": 52}, "permittivity_at_633_nm": {"ε1": 15, "ε2": 25}, "interband_ε2": {"0.5 eV": 21, "0.75 eV": 15, "1 eV": 14, "1.25 eV": 15, "1.5 eV": 17, "2 eV": 26, "3 eV": 20, "5 eV": 7.1}, "colour_CIELAB": {"L*": 79, "a*": 0, "b*": -1, "C*": 1}, "sunlight_absorbed_by_an_opaque_piece_percent": 47, "daylight_through_a_10_nm_film_percent": 15, "absorption_of_a_small_sphere_in_water_um2_per_um3": {"400 to 700 nm": 9.4, "700 to 1350 nm": 4.6}, "mean_interband_ε2_from_800_to_2500_nm": 16}, "structure": {"cell": {"a": 6.009}, "sites": [["Fe", "4a", 0, 0, 0], ["Rh", "4c", 0.25, 0.25, 0.25], ["Ir", "4d", 0.75, 0.75, 0.75], ["Ga", "4b", 0.5, 0.5, 0.5]], "relaxed_in": "r²SCAN", "starting_structure": "a calculated one from the Alexandria database"}, "ground_state": {"method": "r²SCAN", "program": "dft", "energy_above_hull_meV_per_atom": 1, "magnetic_order": "ferromagnetic"}, "notes_on_the_results": {"notes": ["The mean ε₁ first rises through zero at 0.93 eV, but with an ε₂ of 17 that is too damped to count as a plasmon. The lowest zero that is sharp, or has little loss, is the plasmon at 20.07 eV.", "Up to 8 eV, the mean ε₂ of the transitions between bands has a local peak of 30 at 2.2 eV. It is already over 1 at 0.3 eV, the lowest energy that is looked at, so no onset is given. A clear window, in which it stays under 1 just above the plasmon, is looked for only where the plasmon lies under 5 eV.", "Between 0.5 and 5 eV, a small sphere of it in water absorbs with its most prominent peak at 0.96 eV, where its cross-section for each volume is 5.6 μm² per μm³ and ε is 1.4 + 17i. By 5 eV that cross-section has risen further, to 73. The sphere's plasmon needs ε₁ near −3.5 and a small ε₂."]}, "run_times": {"this_property": ["r²SCAN single point with independent-particle optics (4 atoms, 16×16×16 k-mesh, 68 bands, k·p interpolation between the k-points, spin-polarised): 2.2 min on 4 vCPUs (AMD EPYC)."]}}